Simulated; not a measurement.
{"formula": "LiIn2GaF6", "space_group": "Fm-3m", "property": "refractive index and optical absorption", "method": {"name": "r²SCAN by independent particles, moved to HSE06's gap, without excitons, local fields, phonons or spin–orbit coupling", "program": "dft", "known_error": "In our tests on 54 crystals with direct gaps over 1.2 eV, it missed the refractive index measured below the gap by 3% on average, while Abbe numbers were about a quarter too high, and absorption near the edge was often only half the measured."}, "notes": ["The onsets share the error of HSE06's gap. In our tests on 31 oxides and halides of Zn, Cd, Ga, In, Ge, Sn or Sb, HSE06's gap was nearly always narrower than the measured one, by 0.55 eV on average.", "The remaining notes are on the crystal's structure and ground state.", "The gap of a halide in r²SCAN is typically 25 to 35% too narrow, by our tests."], "values": {"refractive_index_at_long_wavelengths": 1.88, "electronic_permittivity": 3.54, "refractive_index_at_589_nm": 1.95, "abbe_number": 16, "onset_of_direct_absorption_at_1_per_μm_eV": 4.06, "onset_above_band_gap_eV": 0.26, "onset_of_direct_absorption_at_10_per_μm_eV": 4.13, "direct_absorption_at_589_nm_per_μm": 0, "efficiency_of_an_ideal_solar_cell_0.5_μm_thick_by_direct_absorption_percent": 0.0}, "structure": {"cell": {"a": 8.187}, "sites": [["Li", "4a", 0, 0, 0], ["In", "8c", 0.25, 0.25, 0.25], ["Ga", "4b", 0.5, 0.5, 0.5], ["F", "24e", 0.266, 0, 0]], "relaxed_in": "r²SCAN", "starting_structure": "a calculated one from the Alexandria database"}, "ground_state": {"method": "r²SCAN", "program": "dft", "energy_above_hull_meV_per_atom": 64, "magnetic_order": "none"}, "notes_on_the_results": {"notes": ["Every transition is moved up by 0.59 eV, which makes the least direct gap 3.80 eV, as in HSE06. That is also its band gap.", "The transition across r²SCAN's least direct gap, at X, is forbidden or nearly so: its Kane energy 2|p|²/m is under 0.01 eV. The first transition at that point whose mean Kane energy is 1 eV or more lies 0.28 eV higher.", "Up to 11 eV, the mean ε₂, smoothed by 0.1 eV, has peaks of 3.4 at 4.5 eV, 5.5 at 5.3 eV, 4.8 at 7.5 eV and 2.5 at 9.0 eV."]}, "run_times": {"this_property": ["HSE06 single point (10 atoms, 4×4×4 k-mesh): 9 s on 16 vCPUs (Intel Xeon).", "r²SCAN single point with independent-particle optics (10 atoms, 5×5×5 k-mesh, 73 bands, k·p interpolation between the k-points): 34 s on 4 vCPUs (Intel Xeon).", "r²SCAN single point with independent-particle optics (10 atoms, 5×5×5 k-mesh, 1 k-point for the optics, 17 empty bands): 12 s on 4 vCPUs (Intel Xeon).", "Together these used 5.5 vCPU-minutes."]}}